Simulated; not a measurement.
{"formula": "Cr2RhIr5", "space_group": "Amm2", "property": "magnetic moments under pressure", "method": {"name": "r²SCAN, from cells of slightly less and more volume with the shape and atoms relaxed, at 0 K", "program": "dft", "known_error": "In our tests of r²SCAN on three strongly magnetic metals, the net moment's fall with pressure was within 12% of the measured one in two of them, but three times too small in YFe₂, and in 29 crystals whose d ln m/d ln V was 1 or more, another meta-GGA found no magnetic order in half, and typically differed by a factor of two in the rest."}, "notes": ["The values leave out spin–orbit coupling.", "The remaining notes are on the crystal's structure and ground state.", "r²SCAN puts the magnetic metals Cr, Fe and Co too low in energy beside many of their compounds, so one that has been made can seem unstable, most of all where that element is among its competing phases.", "r²SCAN can give a metal moments that are too large, or that the real one lacks, and can choose the wrong order."], "caution": "Some of these results are doubtful; see the notes after them.", "structure": {"cell": {"a": 4.309, "b": 5.412, "c": 9.354}, "sites": [["Cr", "2a", 0, 0, 0], ["Cr", "2b", 0.5, 0, 0.3332], ["Rh", "2a", 0, 0, 0.4986], ["Ir", "2b", 0.5, 0, 0.8344], ["Ir", "4d", 0, 0.2479, 0.2503], ["Ir", "4e", 0.5, 0.249, 0.0823]], "relaxed_in": "r²SCAN", "starting_structure": "a calculated one from the Open Quantum Materials Database"}, "values": {"log_moment_slope_with_log_volume": 4.86, "hydrostatic_bulk_modulus_GPa": 272}, "ground_state": {"method": "r²SCAN", "program": "dft", "energy_above_hull_meV_per_atom": 38, "magnetic_order": "ferromagnetic"}, "notes_on_the_results": {"notes": ["With 2% less and more volume (steps of 0.02 in ln V), and the shape and atoms relaxed, in the same magnetic order, the pressure changes by +6.13 and −4.73 GPa, which is a bulk modulus of 272 GPa. Each 1% of volume changes a by 0.32%, b by 0.34% and c by 0.34%.", "The integral of the spin density's size, which is 0.80 μB per atom, changes by −7.78% when squeezed and by +11.67% when stretched, so d ln m/d ln V is 4.86. The net moment changes by −0.095 and +0.299 μB per formula unit.", "Its elastic constants didn't settle whether the structure is mechanically stable, and these results are for it with its symmetry kept."]}, "run_times": {"this_property": ["r²SCAN relaxation in a fixed cell, 6 runs (8 atoms, 864 k-points, spin-polarised): from 25 s to 85 s (both of those: 4 steps) on 16 vCPUs, summing to 4.8 min."]}}